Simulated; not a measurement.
{"formula": "Ag2NiF4", "space_group": "Pbam", "property": "lattice thermal conductivity", "of": {"temperature_K": 600}, "method": {"name": "the phonons' Boltzmann equation with three-phonon, four-phonon and isotope scattering but none by spins, and wave-like tunnelling between branches, on forces from r²SCAN+U", "program": "The DFT code, phono3py 4.13 and FourPhonon 1.3, with our own scripts for the force constants", "known_error": "In our tests near 300 K, some in PBEsol, crystals that were too anharmonic for this method or had imaginary modes came out at 0.3 to 4 times the measured value."}, "notes": ["The crystal is taken as perfectly ordered, and any mixing of its elements on one kind of site, as in a solid solution, would usually lower the conductivity, and greatly if their masses differ widely.", "The forces are those of the antiferromagnetic state that was calculated, at 0 K. Heat that the spins carry is left out, and so is their scattering of phonons. That scattering would lower the lattice's part, above all where the spins are disordered. In our test at 300 K, MnF₂, MnO and MnTe, and NiO and Fe₂O₃ with a U, came out at 0.7 to 1.4 times their measured conductivities, but Cr₂O₃ at 3.4 times.", "An element's sites are numbered in the order in which the structure lists them.", "Wavevectors q are in the reciprocal axes of the conventional cell.", "The remaining notes are on the crystal's structure and ground state.", "In our tests on five chlorides and bromides, the gap in r²SCAN with a U was up to 1.5 eV too narrow. We have tested no fluoride, whose gap may be several eV too narrow.", "r²SCAN+U can choose the wrong magnetic order, or give one to a crystal that really has none."], "caution": "Some of these results are doubtful; see the notes after them.", "values": {"conductivity_W_per_m_K": null}, "structure": {"cell": {"a": 6.213, "b": 9.48, "c": 3.064}, "sites": [["Ag", "4g", 0.0433, 0.3444, 0], ["Ni", "2b", 0, 0, 0.5], ["F", "4g", 0.1891, 0.0647, 0], ["F", "4h", 0.1548, 0.8177, 0.5]], "relaxed_in": "r²SCAN+U (U = 2.4 eV on Ni)", "starting_structure": "a calculated one from the Alexandria database"}, "ground_state": {"method": "r²SCAN+U", "program": "dft", "energy_above_hull_meV_per_atom": 0, "magnetic_order": "antiferromagnetic", "kind_of_order_is_decided_in_this_method": false}, "notes_on_the_results": {"notes": ["The conductivity isn't settled, since in displacements as large as thermal motion's at 600 K the cubic forces are 36.2% of the harmonic ones, and we trust force constants of the lattice at rest only up to 30%. The fitted force constants give no imaginary phonon.", "Its phonons' widths are on average 19.0% of their frequencies, counting none as over 100%, where we trust this perturbation theory only up to 8%. Without four-phonon scattering, whose calculated rates are unsure once they are so high, the mean width would be 11.6%. The solution itself came to 0.86 W/(m K), as a mean over directions. That and the figures below may be far off, and count as no values. In our tests, crystals that were too anharmonic mostly came out at 0.4 to 0.9 times their measured conductivities, but CuI at 4 times. The force constants were fitted to the forces in 100 randomly displaced supercells, with Born charges found by perturbation theory with PBEsol+U, on the crystal as relaxed in that, with a U of 6.2 eV on Ni.", "By direction, the solution came to 0.79 W/(m K) along a, 0.63 along b and 1.16 along c.", "The heat capacity is 3.12 MJ/(m³ K). In displacements as large as classical thermal motion's, the cubic forces are 36% of the harmonic ones. The strongest bonds set that figure, which says little of a loosely held atom. Over all the modes, most of which carry little heat, the phonons' widths are on average 19.0% of their frequencies, and would be 11.6% without four-phonon scattering. Four-phonon collisions make 36% of the scattering of those that carry the heat.", "Half of the heat is carried by phonons below 54 cm⁻¹, and nine tenths below 302, in a spectrum that reaches 450. Half is carried by free paths of over 0.98 nm, in modes that hold 2.8% of the heat capacity. Half is carried by phonons that are faster than 1.6 km/s, and half by those that live longer than 0.55 ps. These medians follow whichever modes still carry the heat, so more scattering can raise them.", "By frequency, in steps of 50 cm⁻¹ from zero, the shares of the heat are 48, 17, 9, 8, 4, 3, 3 and 4%, with 3% above 400. By branch, counted from the lowest at each wavevector, the first 6 carry 17, 17, 12, 2, 4 and 1%, and the other 36 together 47%.", "These are the 8 modes with the largest shares of the heat on this mesh of 525 wavevectors, each with its number of equivalent wavevectors, its frequency, speed and lifetime, and their joint share: branch 3 at q = (1/7, 0, 0), ×2, 39 cm⁻¹, 4.9 km/s, 3.6 ps, 3.4%; branch 3 at q = (0, 0, 1/15), ×2, 28 cm⁻¹, 3.5 km/s, 6.2 ps, 2.8%; branch 1 at q = (0, 1/5, 0), ×2, 12 cm⁻¹, 1.6 km/s, 29 ps, 2.7%; branch 2 at q = (0, 0, 1/15), ×2, 13 cm⁻¹, 1.7 km/s, 20 ps, 2.2%; branch 5 at q = (1/7, 1/5, 0), ×4, 46 cm⁻¹, 4.5 km/s, 1.6 ps, 2.1%; branch 2 at q = (0, 1/5, 0), ×2, 13 cm⁻¹, 1.8 km/s, 18 ps, 2.0%; branch 2 at q = (1/7, 0, 0), ×2, 14 cm⁻¹, 1.8 km/s, 15 ps, 2.0%; branch 2 at q = (1/7, 0, 1/15), ×4, 22 cm⁻¹, 2.0 km/s, 5.9 ps, 1.5%. The modes nearest Γ also stand for the longer waves that the mesh misses, so their shares, and those of the lowest frequencies, depend on the mesh. The four-phonon rates are sampled at random, so the lifetime and share of a mode that is scattered mostly that way can be far off.", "It would be 34% higher without four-phonon scattering, the same with one isotope of each element, and the same by relaxation times, which treat every collision as resisting the flow. Tunnelling between modes gives 50% of it, or 0.43 W/(m K), which is left out of the shares of the heat above. Our own correction for the longest sound waves, which phono3py's mesh samples poorly, gives 6% of the conductivity. In grains of 100 nm, whose walls scatter every phonon, it is 0.83 W/(m K), or 97% as much. That includes 0.43 W/(m K) of tunnelling, which was calculated again with the walls' scattering added to the modes' widths. Of the heat in those grains, tunnelling aside, half is carried below 65 cm⁻¹ and nine tenths below 311, and the lowest three branches carry 42%. With tunnelling, the conductivity within such a grain is 0.76 W/(m K) along a, 0.60 along b and 1.13 along c. Tunnelling isn't calculated again for the mean values without four-phonon scattering and with one isotope of each element, but is held at 0.43 W/(m K).", "By the fitted force constants, the lowest optical mode at Γ is 40 cm⁻¹, moving the atoms mostly along a, with 65% of its kinetic energy on Ag and 35% on F (21% on F2 and 13% on F1); and the lowest mode of the waves that double the cell, at q = (0, 1/2, 0), is 28 cm⁻¹, moving the atoms mostly along c, with 71% of its kinetic energy on Ag, 17% on F and 12% on Ni. Under 40 cm⁻¹ the fit can be off by tens of cm⁻¹, and can hide a weak instability. A mode can be low because its atoms are heavy, so these shares needn't show which atom is held most loosely.", "At 600 K its phonons are strongly damped. Heat then also shifts their frequencies, which is left out, and can change the value by a third or more.", "A separate calculation of its harmonic spectrum, by frozen waves, found no imaginary mode at its own wavevectors.", "The remaining notes are on the crystal's structure and ground state.", "The magnetic order is undecided, since the lowest states are too close to rank with confidence."]}, "run_times": {"this_property": ["Drawing of randomly displaced supercells: 2 s on 4 vCPUs (AMD EPYC).", "r²SCAN+U single point, 104 runs (spin-polarised): from 17 s (42 atoms, 12 k-points) to 67 s (70 atoms, 12 k-points) on 16 vCPUs (AMD EPYC), summing to 67 min.", "PBEsol+U single point, 2 runs (14 atoms, spin-polarised): 15 s (48 k-points) and 36 s (192 k-points) on 4 vCPUs (AMD EPYC).", "PBEsol+U relaxation, 2 runs (14 atoms, spin-polarised): 16 s (216 k-points, 2 steps) and 24 s (120 k-points, 8 steps) on 16 vCPUs (AMD EPYC).", "PBEsol+U single point with band energies, 2 runs (14 atoms, 216 k-points, spin-polarised): 13 s (bands at 19 k-points) and 28 s (bands at 171 k-points) on 16 vCPUs (AMD EPYC).", "PBEsol+U DFPT permittivity and Born charges with their ground state (14 atoms, 120 k-points, further k-points of its own for the field's response, spin-polarised): 80 s on 16 vCPUs (AMD EPYC).", "phono3py and FourPhonon, phonon Boltzmann transport with three-phonon scattering and randomly sampled four-phonon processes, after a fit of force constants to given forces (14 atoms, 525 three-phonon q-points): 5.6 min on 16 vCPUs (AMD EPYC).", "Together these used 20 vCPU-hours."]}}